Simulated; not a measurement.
{"formula": "TlSm2F7", "space_group": "Cmmm", "property": "relaxed structure and formation energy", "method": {"name": "r²SCAN", "program": "Our DFT code, and our DFT code for spin–orbit coupling", "known_error": "On compounds of trivalent lanthanides with 4f in the core in our tests, it missed measured volumes by 1.5% and five formation enthalpies by 0.1 eV per atom on average. Its competing phases and elements may have used any of our builds. Put on one zero, their energies agreed within 0.13 meV per atom in nine of ten, but about one magnetic run in fifty ended in another state."}, "notes": ["A learned potential took the relaxation's first steps, and DFT finished it. No distortion of lower symmetry was looked for, except any that an order of spins or orbitals brings, so the crystal may be unstable against one.", "The values with spin–orbit coupling rest on a further run, with no atom moved. All the others leave it out. In our tests on six compounds, our DFT code and VASP differed by 0.01 eV per atom on average in the coupling's effect on the formation energy.", "The hull is built from a list of measured and predicted phases of these elements, in the same method. Most of those were relaxed by a learned potential and then loosely by DFT, which in a few left the potential's cell as it was.", "A label such as F1 counts that element's sites, in the structure's order.", "Our list of phases has no other structure of this formula, so none was compared.", "Sm is calculated as trivalent, with its 4f electrons held in the core, so their moment and levels are left out. Its PAW file is pslibrary's, regenerated with an added f projector that was set by agreement with VASP.", "The gap in r²SCAN is usually too narrow, unless a real 4f level lies inside it.", "With spin–orbit coupling a gap in r²SCAN is usually too narrow, so it needn't be nearer the real one than the gap without."], "structure": {"cell": {"a": 7.213, "b": 11.506, "c": 4.46}, "sites": [["Tl", "2a", 0, 0, 0], ["Sm", "4j", 0, 0.3053, 0.5], ["F", "2c", 0.5, 0, 0.5], ["F", "4i", 0, 0.2826, 0], ["F", "8q", 0.19, 0.1431, 0.5]], "relaxed_in": "r²SCAN", "before_relaxation": {"source": "a calculated one from the Alexandria database", "space_group": "Cmmm", "cell": {"a": 7.288, "b": 11.68, "c": 4.505}, "sites": [["Tl", "2a", 0, 0, 0], ["Sm", "4j", 0, 0.3064, 0.5], ["F", "2c", 0.5, 0, 0.5], ["F", "4i", 0, 0.29, 0], ["F", "8q", 0.1894, 0.1447, 0.5]]}}, "values": {"formation_energy_eV_per_atom": -3.889, "energy_above_hull_meV_per_atom": 78, "band_gap_eV": 5.85, "gap_is_direct": false, "least_direct_gap_eV": 5.96, "density_g_per_cm3": 5.73, "volume_Å3_per_atom": 18.51, "magnetic_order_without_4f_moments": "none", "formation_energy_with_spin_orbit_eV_per_atom": -3.871, "band_gap_with_spin_orbit_eV": 5.55, "least_direct_gap_with_spin_orbit_eV": 5.67, "dimensions_of_bonding": 3, "is_polar": false, "nearest_neighbours_Å": {"Sm–F": 2.24, "Tl–F": 3.09}, "neighbours": {"Tl": "10 F (8 at 3.09 and 2 at 3.25 Å)", "Sm": "7 F at 2.24 to 2.32 Å [SmF₇ pentagonal bipyramid]", "F1": "2 Sm at 2.24 Å (180° apart)", "F2": "2 Sm at 2.25 Å (167° apart) and 1 Tl at 3.25 Å", "F3": "2 Sm at 2.31 and 2.32 Å (111° apart) and 2 Tl at 3.09 Å"}, "shortest_distances_of_other_pairs_Å": {"Sm–Sm": 3.82}, "lowest_mixture_of_other_formulas": [{"formula": "TlSmF4", "space_group": "Pnma", "share_of_atoms": 0.6, "formation_energy_eV_per_atom": -3.62, "structure_is_from": "Alexandria"}, {"formula": "SmF3", "space_group": "Pnma", "share_of_atoms": 0.4, "formation_energy_eV_per_atom": -4.487, "structure_is_from": "the Materials Project"}], "energy_above_that_mixture_meV_per_atom": 78}, "notes_on_the_results": {"notes": ["Through its 10 F, Tl shares faces with 2 Tl and 4 Sm, and corners with 8 Sm. Through its 7 F, Sm shares faces with 2 Tl, edges with 2 Sm, and corners with 4 Tl and 3 Sm.", "The formation energy is relative to hcp Tl, rhombohedral Sm (with weak antiferromagnetic 5d moments in r²SCAN; another order or stacking of that metal may lie slightly lower) and F₂ molecules.", "Formation energies here have false steps from one lanthanide to the next. The energy above the hull mostly cancels these steps. These calculations overstate the lanthanides' contraction. In our r²SCAN tests against measured cells, insulators' volumes were typically 2% too large with Pr or Nd and 1 to 2% too small with Dy to Tm, against 0.5% too large with Y, La or Lu. Sm's empty 4f level may really lie below the conduction band, and narrow the gap.", "No moments survive from a start with parallel spins.", "The band gap is indirect, from the zone-boundary point k = (0, 1, 0.5) to the zone-boundary point k = (0.5, 0.5, 0). The least direct gap lies at the zone-boundary point k = (0.5, 0.5, 0). Here k is in the reciprocal axes of the conventional cell.", "The earlier builds can't add it with PAW files that hold 4f electrons in the core. The two runs' gaps are 5.56 eV with the coupling and 5.85 eV without it, and the gap that is given adds that change to the ground state's own."]}, "run_times": {"relaxation_and_ground_state": ["The learned potential PET-OMat, first guess at the structure, which DFT may not use (10 atoms): 9 s on 4 vCPUs (AMD EPYC).", "Our DFT code, r²SCAN single point (10 atoms, 48 k-points, spin-polarised): 15 s on 4 vCPUs (Intel Xeon).", "Our DFT code, r²SCAN relaxation (10 atoms, 48 k-points, 7 steps): 18 s on 4 vCPUs (Intel Xeon).", "Our DFT code, r²SCAN relaxation (10 atoms, 224 k-points, 2 steps): 16 s on 16 vCPUs (Intel Xeon).", "Our DFT code, r²SCAN single point with band energies, 3 runs (10 atoms, 48 k-points): from 11 s (bands at 19 k-points) to 15 s (bands at 73 k-points) on 4 vCPUs (Intel Xeon), summing to 38 s.", "Our DFT code, r²SCAN single point with band energies (10 atoms, 45 k-points, bands at 12 k-points): 23 s on 4 vCPUs (Intel Xeon).", "Our DFT code, r²SCAN+SOC single point with band energies (10 atoms, 45 k-points, bands at 12 k-points, with a search for the band edges over many further k-points): 2.6 min on 4 vCPUs (Intel Xeon).", "Together these used 22 vCPU-minutes."]}}